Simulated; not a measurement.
{"series": "Knocking As, kicked with any ligands of its own, off GaAs, along the normal", "what_changes": "the face and its ending, and with them the slab", "about": "These values are gathered from the members' own records, and the series may have further members that aren't given here. A pair of members is compared in the methods that have both. The methods disagree on it if two put it in opposite orders, each by more than any stated margin, and it's otherwise too close to tell if one is within that margin. Signs are counted likewise. A percentage is null where the mean size is within the margin. Agreement between methods doesn't show that they're right.", "quantities": [{"quantity": "the least kick that takes it off, in eV", "methods_and_checks": ["Molecular dynamics in r²SCAN in VASP, on few k-points, with each threshold found to within 3%. Where surfaces are compared, each has one site, chosen for its few bonds to the host, and beside a foreign atom if any is. It needn't be the easiest site. A group's atoms all get the same velocity, and the threshold for a recoil of just one of them could be quite different. A sample was searched again in other functionals. Three thresholds in r²SCAN were checked against electron-beam damage. A threshold's largest part is the energy to free an atom, which was checked by 24 elements' cohesive energies, without zero-point or spin–orbit terms. In r²SCAN those are a mean of 0.36 eV (6%) off, and the differences between elements 0.51 eV (25%), of which 94% have the right sign. The three thresholds meet the marks that were set beforehand, and those differences miss theirs, of 20%. Neither check has a surface of this sort, so it's unchecked."], "members": [{"member": "GaAs(100)-(2×2), ending in As dimers with one H each: AsH from atom 64, with 3 bonds to As and Ga", "note": "After a weaker kick it comes back while moving fast sideways, and might then bounce off.", "r²SCAN": 6.19}, {"member": "GaAs(100)-(2×2), ending in As–S pairs: As from atom 65, with 3 bonds to Ga and S", "r²SCAN": 6.57}, {"member": "GaAs(110), with one OH on each top Ga and one H on each top As: AsH from atom 54, with 3 bonds to Ga", "note": "Its own record lists doubts.", "r²SCAN": 8.43}, {"member": "bare GaAs(110): As from atom 54, with 3 bonds to Ga", "r²SCAN": 7.71}]}, {"quantity": "the frozen removal energy, in eV", "methods_and_checks": ["In VASP, on few k-points. The energy to take the kicked atoms far away with every atom frozen, theirs and the slab's, as single points on the r²SCAN structure. The slab and the free atoms are each neutral, and each the lowest that a few starting spins led to. The other methods start from r²SCAN's electronic states, and only rVV10 has long-range dispersion. Nothing relaxes, so it's more than a desorption energy. It can't be measured."], "members": [{"member": "GaAs(100)-(2×2), ending in As dimers with one H each: AsH from atom 64, with 3 bonds to As and Ga", "r²SCAN": 4.7, "r²SCAN+rVV10": 4.9, "PBEsol": 4.95, "RPBE": 3.92, "HSE06": 4.74}, {"member": "GaAs(100)-(2×2), ending in As–S pairs: As from atom 65, with 3 bonds to Ga and S", "r²SCAN": 5.08, "r²SCAN+rVV10": 5.26, "PBEsol": 5.43, "RPBE": 4.43, "HSE06": 5.08}, {"member": "GaAs(110), with one OH on each top Ga and one H on each top As: AsH from atom 54, with 3 bonds to Ga", "note": "Its own record lists doubts.", "r²SCAN": 5.34, "r²SCAN+rVV10": 5.56, "PBEsol": 5.43, "RPBE": 4.35, "HSE06": 5.32}, {"member": "bare GaAs(110): As from atom 54, with 3 bonds to Ga", "r²SCAN": 5.75, "r²SCAN+rVV10": 5.92, "PBEsol": 5.91, "RPBE": 4.94, "HSE06": 5.7}], "agreement": {"margin": 0.1, "all methods": {"on_each_member's_sign": {"agree": 4, "disagree": 0}, "on_each_pair's_order": {"agree": 5, "disagree": 0, "too_close_to_tell": 1}}, "r²SCAN+rVV10 against r²SCAN": {"on_each_member's_sign": {"agree": 4, "disagree": 0}, "on_each_pair's_order": {"agree": 6, "disagree": 0}, "mean_difference": 0.192, "mean_absolute_difference_as_percent_of_the_mean_size": 3.7, "mean_absolute_difference_in_changes_between_members_as_percent_of_their_mean_size": 5.0}, "PBEsol against r²SCAN": {"on_each_member's_sign": {"agree": 4, "disagree": 0}, "on_each_pair's_order": {"agree": 5, "disagree": 0, "too_close_to_tell": 1}, "mean_difference": 0.212, "mean_absolute_difference_as_percent_of_the_mean_size": 4.1, "mean_absolute_difference_in_changes_between_members_as_percent_of_their_mean_size": 25.5}, "RPBE against r²SCAN": {"on_each_member's_sign": {"agree": 4, "disagree": 0}, "on_each_pair's_order": {"agree": 5, "disagree": 0, "too_close_to_tell": 1}, "mean_difference": -0.808, "mean_absolute_difference_as_percent_of_the_mean_size": 15.5, "mean_absolute_difference_in_changes_between_members_as_percent_of_their_mean_size": 30.8}, "HSE06 against r²SCAN": {"on_each_member's_sign": {"agree": 4, "disagree": 0}, "on_each_pair's_order": {"agree": 6, "disagree": 0}, "mean_difference": -0.0075, "mean_absolute_difference_as_percent_of_the_mean_size": 0.5, "mean_absolute_difference_in_changes_between_members_as_percent_of_their_mean_size": 8.5}}}]}